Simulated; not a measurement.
{"material": "amorphous Si oxynitride with 95% N", "nominal_atomic_percent": {"N": 54.68, "O": 2.88, "Si": 42.45}, "how_its_cells_were_made": "The learned potential PET-MAD-S 1.6 cooled 6 melts of about 99 atoms (starting temperature 3500 to 4100 K) at 77 to 90 K/ps, with its pressure corrected to DFT's, to 45% of their starting temperature, and then to 300 K in a few ps. VASP, in r²SCAN+rVV10 without spin, then relaxed each glass's atoms and volume at 0 K. Springs kept the hot anions from pairing. So fast a quench leaves more disorder than a real glass has, and the composition may really crystallise or unmix.", "cell": "Number 4 of 6. One cell's values scatter about the glass's.", "atoms_in_the_cell": {"N": 54, "O": 3, "Si": 42}, "structure": {"method": "A learned potential's quench, last relaxed in r²SCAN+rVV10 by our DFT code.", "cubic_cell_side_angstrom": 10.188, "positions_angstrom": {"N": [[6.29, 6.11, 8.77], [7.6, 2.01, 2.09], [4.83, 7.97, 3.61], [10.1, 7.77, 0.77], [4.05, 3.38, 4.59], [10.13, 6.66, 5.51], [7.01, 0.01, 4.31], [9.32, 1.36, 4.36], [4.11, 4.69, 9.65], [1.99, 6.3, 0.16], [2.29, 8.03, 5.11], [3.53, 9.13, 1.08], [1.09, 3.46, 4.01], [2.89, 4.28, 2.05], [8.88, 9.34, 6.12], [8.76, 4.67, 9.1], [10.08, 4.83, 1.37], [0.16, 4.46, 6.77], [1.16, 10.09, 2.16], [5.99, 5.39, 3.49], [9.66, 8.56, 3.59], [1.21, 8.55, 8.65], [7.54, 0.53, 8.38], [9.23, 4.8, 4.06], [0.03, 2.24, 2.11], [6.75, 2.81, 4.7], [4.04, 7.62, 9.02], [3.25, 1.76, 0.69], [3.49, 2.45, 8.21], [7.54, 6.94, 0.93], [7.42, 7.33, 4.56], [8.14, 2.75, 7.15], [1.28, 0.43, 4.92], [6.84, 4.58, 0.94], [1.61, 0.69, 9.61], [6.19, 9.41, 0.26], [4.14, 0.1, 4.85], [4.7, 0.13, 8.81], [2.72, 10.17, 7.08], [1.48, 3.65, 9.75], [4.92, 6.41, 5.96], [2.29, 6.39, 7.37], [8.35, 8.38, 8.91], [8.72, 9.88, 1.17], [5.22, 2.89, 2.35], [5.96, 2.36, 9.8], [0.03, 0.92, 7.45], [2.26, 5.39, 4.94], [4.93, 6.7, 1.19], [9.2, 2.23, 9.87], [5.64, 3.93, 7.32], [2.71, 1.7, 3.15], [5.47, 1.35, 6.55], [7.7, 5.44, 6.47]], "O": [[6.34, 9.0, 6.65], [1.21, 6.77, 2.86], [10.06, 6.53, 8.39]], "Si": [[0.53, 4.69, 5.08], [6.37, 5.94, 1.86], [6.45, 2.93, 1.18], [9.94, 7.91, 9.23], [5.79, 10.14, 5.54], [7.69, 8.63, 0.38], [9.93, 0.54, 5.75], [5.59, 3.72, 3.82], [2.64, 4.21, 3.8], [2.59, 9.67, 5.44], [3.12, 6.57, 5.86], [10.02, 3.83, 2.81], [8.73, 4.34, 7.38], [0.79, 7.59, 4.26], [6.19, 0.68, 9.41], [7.8, 9.26, 7.48], [2.61, 4.73, 0.37], [4.04, 0.98, 7.55], [4.29, 7.99, 2.09], [5.73, 6.85, 4.45], [3.73, 1.7, 4.44], [6.53, 2.71, 6.45], [2.36, 0.26, 0.98], [4.59, 9.02, 9.85], [4.84, 6.26, 9.69], [4.84, 3.39, 8.76], [3.56, 2.67, 2.01], [6.07, 5.59, 7.11], [8.83, 1.63, 8.27], [8.98, 1.43, 1.2], [7.69, 1.58, 3.83], [0.89, 1.3, 3.38], [2.37, 7.26, 8.87], [7.55, 5.58, 9.9], [0.7, 6.39, 1.34], [2.36, 2.21, 9.49], [8.21, 8.88, 4.56], [9.97, 3.82, 10.09], [8.48, 6.04, 5.03], [1.34, 10.16, 8.14], [0.64, 6.1, 7.07], [10.01, 9.06, 1.94]]}}, "density": {"method": "The volume that VASP's r²SCAN+rVV10 gave after the learned potential's quench.", "known_error": "It was 4% from the measured density (root mean square) in 45 oxide glasses and dense films.", "g_per_cm3": 3.12}, "thermal_conductivity": {"method": "Calculated by the harmonic theory of Allen and Feldman, in r²SCAN+rVV10 without spin, by our plane-wave PAW DFT code. That relaxed the cell's atoms again at its volume, to 0.003 eV/Å, and found its force constants by perturbation theory, at 500 eV and Γ. They were interpolated to 4×4×4 wavevectors, with the long-ranged forces of the Born charges. A mode's diffusivity sums its couplings to the others by the heat flux, and we gave that sum's delta function a Gaussian's standard deviation of 1.9 meV, which is four spacings of the lower half of the modes. The modes have Bose–Einstein statistics, and the structure is frozen at every temperature. Anharmonicity, the long free paths of sound waves, any electrons' heat and a film's interfaces are left out.", "known_error": "It usually reads low, and it failed its check on films. For about 55 bulk oxide glasses at room temperature, it gave a median 0.8 of the measured value, and 0.65 to 1.1 for eight in ten. About a quarter of those were measured as diffusivities, which we multiplied by our own heat capacities. For 19 oxide and nitride films the median was 0.8 too, but that range was 0.5 to 1.6, and it predicted the changes between one laboratory's films no better than assuming none. In–Zn and In–Ga–Zn oxides read 0.45 to 0.75, and no oxide of Hf or Zr could be checked. Other temperatures are nearly unchecked, and the cold values can be much lower still, as Si₃N₄'s was at 100 K.", "cautions": ["Some of these results are doubtful; see the notes after them."], "at_300_k_w_per_m_k": 1.47, "along_x_y_and_z_at_300_k_w_per_m_k": [1.5, 1.44, 1.48], "by_temperature_w_per_m_k": {"100 K": 0.493, "150 K": 0.835, "200 K": 1.11, "250 K": 1.32, "300 K": 1.47, "400 K": 1.69, "500 K": 1.81, "600 K": 1.89}, "notes_on_the_results": {"cautions": ["In this cell, halving or doubling the Gaussian changes the value at 100 K by 19%."]}}, "dielectric_response": {"method": "Perturbation theory in r²SCAN+rVV10 by our DFT code, on a shifted 2×2×2 mesh, with the ions' part from the harmonic modes at Γ. One soft mode can dominate that part in a cell.", "known_error": "These weren't themselves checked against measurements. In 356 oxide cells both constants were a median 2% above those of a method in VASP, whose static constant erred by about 25% against measured oxides. That one was 1.6 to 1.8 times too high for five of nine films with much La or Zr, and only 0.4 to 0.6 of the four highest measured constants, those of Nb₂O₅, SrTa₂O₆, LaLuO₃ and a bismuth borate.", "electronic_dielectric_constant": 4.21, "static_dielectric_constant": 8.67, "mean_born_charges_e": {"N": -2.47, "O": -2.08, "Si": 3.32}}, "run_times": ["r²SCAN+rVV10 relaxation, perturbation theory with a field and Allen–Feldman sums in our DFT code (99 atoms): 317 s on 16 vCPUs (AMD EPYC)."]}